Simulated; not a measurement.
{"formula": "EuAl2Ge2", "space_group": "P-3m1", "property": "electric field gradients and quadrupole couplings", "method": {"name": "r²SCAN", "program": "dft", "known_error": "In our tests on 74 crystals, none a known magnet or with a U, 83 quadrupole couplings lay typically 10% from the measured ones, but small ones can be far off, and in four salts with nearly degenerate d orbitals Fe's Mössbauer splittings were mostly 1.6 to 3 times too large."}, "notes": ["The gradients are for atoms at rest. Vzz is the tensor's principal value of largest size. A coupling is the size of eQVzz/h, for the isotope's tabulated quadrupole moment Q (Stone, IAEA, INDC(NDS)-0833, 2021).", "Spin–orbit coupling is left out, which can move the gradients at and beside Eu. In our tests it moved some heavy elements' by next to nothing, and Bi's in Bi₂Se₃ by over half.", "We haven't compared a gradient at Eu with measurement, so the known error doesn't cover it.", "The gradients are those of the magnetic state, whose order, uneven filling of the orbitals or slight distortion can give a site a gradient or an asymmetry that the structure's symmetry forbids. Where it makes a site's atoms differ, the largest is given. An NQR line leaves out the hyperfine field of that order, which would split it.", "The remaining notes are on the crystal's structure and ground state.", "r²SCAN puts Eu's filled 4f levels too high, which narrows the gap of a compound of divalent Eu or closes it, and its volume can be 5% too small.", "r²SCAN can choose the wrong magnetic order in a metal."], "caution": "Some of these results are doubtful; see the notes after them.", "structure": {"cell": {"a": 4.217, "c": 7.186}, "sites": [["Eu", "1a", 0, 0, 0], ["Al", "2d", "1/3", "2/3", 0.3709], ["Ge", "2d", "1/3", "2/3", 0.7339]], "relaxed_in": "r²SCAN", "starting_structure": "a measured one from the Crystallography Open Database"}, "values": {"sites": {"Eu": {"Vzz_1e21_V_per_m2": -0.14, "asymmetry": 0.0, "isotope": "151Eu", "quadrupole_coupling_size_MHz": 3.13, "highest_NQR_line_MHz": 0.939}, "Al": {"Vzz_1e21_V_per_m2": -0.04, "asymmetry": 0.0, "Vzz_axis": "along c (towards a neighbouring Ge)", "isotope": "27Al", "quadrupole_coupling_size_MHz": 0.158, "highest_NQR_line_MHz": 0.047}, "Ge": {"Vzz_1e21_V_per_m2": -0.62, "asymmetry": 0.0, "isotope": "73Ge", "quadrupole_coupling_size_MHz": 2.96, "highest_NQR_line_MHz": 0.494}}}, "ground_state": {"method": "r²SCAN", "program": "dft", "energy_above_hull_meV_per_atom": 0, "magnetic_order": "ferromagnetic", "kind_of_order_is_decided_in_this_method": false}, "notes_on_the_results": {"notes": ["By Löwdin's projections, Al's p orbital along the axis of Vzz holds 0.63 electrons, and the two across it 0.61 each on average. These counts move charge from anions to cations, so they compare only between sites with like neighbours, and to about 0.03 electron. In our tests an imbalance of under 0.2 electron followed the gradient poorly.", "At Eu and Ge, a coarser mesh of k-points may change the gradient by up to a quarter, or by 0.04 × 10²¹ V/m² where it is small.", "The remaining notes are on the crystal's structure and ground state.", "The magnetic order is undecided, since the lowest states are too close to rank with confidence."]}, "run_times": {"this_property": ["r²SCAN single point with electric field gradients, 2 runs (5 atoms, spin-polarised): 24 s (2,025 k-points) and 40 s (4,356 k-points) on 16 vCPUs (AMD EPYC).", "r²SCAN single point (5 atoms, 1,176 k-points, spin-polarised): 60 s on 4 vCPUs (AMD EPYC).", "Together these used 21 vCPU-minutes."]}}